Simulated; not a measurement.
{"formula": "KLi4NbO5", "space_group": "P-1", "property": "electronic permittivity and Born charges", "method": {"name": "HSE06 perturbation theory, with the ions held, on the structure from r²SCAN", "program": "dft", "known_error": "In our tests of HSE06 on 19 crystals without moments, the electronic permittivity was typically 2% from the measured one, and at worst 35% too low."}, "notes": ["The indices and the reflectance, at normal incidence, hold well below the gap and above the vibrations, and the polarisability is by Clausius and Mossotti's relation. A single permittivity is a mean over directions, and the single index and the reflectance follow from the mean electronic permittivity. The principal indices are listed lowest first, and the birefringence is their spread.", "Tensors have x along a and y in the plane of a and b, and a Born tensor is that of the atom at its site's listed position, with a row for each direction of the field. An element's sites are numbered in the structure's order.", "The structure's stability wasn't tested in HSE06.", "The remaining notes are on the crystal's structure and ground state.", "In a wide-gap oxide of Ti, V, Nb, Ta, Mo or W, the gap in r²SCAN is typically 0 to 15% below the measured edge of absorption, by our tests."], "structure": {"cell": {"a": 5.774, "b": 5.886, "c": 8.212, "alpha": 88.22, "beta": 79.08, "gamma": 60.74}, "sites": [["K", "2i", 0.1139, 0.237, 0.0829], ["Li", "2i", 0.0952, 0.6107, 0.4159], ["Li", "2i", 0.1603, -0.0018, 0.3788], ["Li", "2i", 0.3859, 0.6637, 0.1142], ["Li", "2i", 0.4079, 0.3956, 0.602], ["Nb", "2i", 0.3558, 0.9396, 0.6988], ["O", "2i", 0.0221, 0.8158, 0.2257], ["O", "2i", 0.2408, 0.7562, 0.553], ["O", "2i", 0.2799, 0.2351, 0.4659], ["O", "2i", 0.424, 0.7125, 0.869], ["O", "2i", 0.474, 0.1649, 0.7785]], "relaxed_in": "r²SCAN", "starting_structure": "a calculated one from the Materials Project"}, "values": {"electronic_permittivity": 3.13, "refractive_index": 1.77, "principal_refractive_indices": [1.738, 1.764, 1.803], "birefringence": 0.066, "reflectance_below_the_gap": 0.077, "electronic_polarisability_Å3_per_formula_unit": 11.8, "electronic_permittivity_tensor": [[3.24, 0.03, -0.01], [0.03, 3.03, 0.01], [-0.01, 0.01, 3.11]], "born_charges_e": [{"site": "K", "mean": 1.21, "tensor": [[1.23, -0.02, -0.02], [-0.01, 1.03, 0.1], [0, 0.06, 1.37]]}, {"site": "Li1", "mean": 1.09, "tensor": [[1.17, -0.21, 0.14], [-0.09, 1.31, -0.05], [0.03, 0.08, 0.79]]}, {"site": "Li2", "mean": 0.94, "tensor": [[1.38, -0.1, 0.1], [-0.03, 0.62, -0.09], [0.04, -0.15, 0.82]]}, {"site": "Li3", "mean": 1.26, "tensor": [[1.17, 0.01, 0], [-0.02, 1.29, 0.01], [0, -0.13, 1.33]]}, {"site": "Li4", "mean": 0.92, "tensor": [[0.72, 0.25, -0.08], [0.08, 1.26, -0.02], [-0.03, 0.14, 0.79]]}, {"site": "Nb", "mean": 4.91, "tensor": [[5.49, 0.25, -0.14], [0.23, 4.42, 0.12], [-0.09, 0.18, 4.81]]}, {"site": "O1", "mean": -2.08, "tensor": [[-2.62, 0.93, 0.37], [0.76, -2.01, -0.35], [0.38, -0.37, -1.62]]}, {"site": "O2", "mean": -2.01, "tensor": [[-2.44, -0.48, -0.68], [-0.44, -1.81, -0.37], [-0.53, -0.4, -1.78]]}, {"site": "O3", "mean": -2.1, "tensor": [[-2.2, 0.31, 0.69], [0.25, -1.89, -0.03], [0.63, -0.14, -2.21]]}, {"site": "O4", "mean": -2.07, "tensor": [[-1.27, -0.05, 0.01], [-0.01, -2.34, 1.0], [-0.01, 1.07, -2.59]]}, {"site": "O5", "mean": -2.07, "tensor": [[-2.63, -0.88, -0.39], [-0.73, -1.88, -0.3], [-0.43, -0.33, -1.71]]}]}, "ground_state": {"method": "r²SCAN", "program": "dft", "energy_above_hull_meV_per_atom": 0, "magnetic_order": "none"}, "run_times": {"this_property": ["HSE06 single point (22 atoms, 12 k-points): 10 s on 16 vCPUs (Intel Xeon).", "HSE06 DFPT permittivity and Born charges with their ground state (22 atoms, 12 k-points, further k-points of its own for the field's response): 63 s on 16 vCPUs (Intel Xeon).", "Together these used 19 vCPU-minutes."]}}